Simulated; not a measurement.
{"material": "amorphous SiO₂/largely crystalline HfO₂ with an oxide layer of 50% Sc and 50% Te", "family": "dipole layers between amorphous silica and largely crystalline hafnia", "design": {"dopant": "Sc", "codopant": "Te", "share": 50}, "added_cations_1e14_per_cm2": {"Sc": 3.63, "Te": 3.63}, "method": "Learned potentials made this structure. NEP89 quenched the two films, and PET-MAD relaxed them, and then, with every mass set to 25 u, melted the middle of the stack at 5000 K, held it at 3200 K for 4.5 ps, cooled it to 1400 K in 9 ps and then to 100 K, and relaxed it. r²SCAN at 500 eV (PAW, Γ point, dipole correction) then relaxed it for up to 12 steps, towards 0.12 eV/Å. Atoms tagged 0 stayed where the potentials put them, and those tagged 2 moved as one body. The undoped stacks' and crystalline oxides' values were calculated beforehand in the DFT code, with the same PAW files. A threshold shift is the vacuum step of a blank, which is the same stack with a layer of HfO₂, less this stack's.", "check_against_measurements": "This method missed its check: for six elements, differences between mean shifts were 0.32 V off, where 0.25 was allowed and predicting no change gives 0.44. That supports a large change's direction, and not its size. The other quantities are unchecked. Measured with Sc alone, in other stacks: −0.05 V for a whole film of its oxide, with fixed charge taken out (Adachi et al., ECS Transactions 11(4), 157, 2007). No measured shift was compared for Te.", "limits": "There is no silicon channel, gate metal or fixed charge, and the layer was put at the interface by hand. The potentials have no explicit long-range electrostatics. PET-MAD's energies favour large dipoles more than r²SCAN's do, so it probably exaggerates differences between layers. The slab's free faces can set its gap. The melt's height is fixed by an assumed volume for each oxide, which the added thickness mostly repeats.", "note": "This is one small glass. Its step scatters from glass to glass by 0.6 to 1.2 V, depending on the layer, so only the mean of many is a prediction. A state's shares are as the DFT code divides it among the atoms, and another division would give other shares.", "zero_of_the_shifts": "The blank only adds HfO₂ to HfO₂, which should shift nothing, yet its vacuum step lies 0.26 ± 0.05 V from that of the stack with no layer, for an unknown cause. So the zero of these shifts is unsure by about that much, and those from the blank were mostly more negative than the measured ones.", "threshold_shift_of_all_cells_V": {"mean": -0.511, "standard_error": 0.065, "cells": 126, "mean_from_the_stack_with_no_layer": -0.248}, "r2SCAN": {"vacuum_step_hafnia_less_silica_eV": -0.248, "slab_gap_eV": 3.247, "highest_filled_state_shares": {"O": 0.95, "Si": 0.0, "Hf": 0.05, "Te": 0.0, "Sc": 0.0}, "lowest_empty_state_shares": {"O": 0.44, "Si": 0.0, "Hf": 0.09, "Te": 0.44, "Sc": 0.03}, "threshold_shift_V": -1.166, "largest_force_left_eV_per_angstrom": 0.298, "dopants": {"Sc": {"effective_coordination_number": 5.35, "oxygen_bond_angstrom": 2.127, "share_of_its_oxygens_on_Si": 0.29, "share_of_its_oxygens_on_Hf": 0.65}, "Te": {"effective_coordination_number": 3.14, "oxygen_bond_angstrom": 1.908, "share_of_its_oxygens_on_Si": 0.31, "share_of_its_oxygens_on_Hf": 0.62}}, "Si_O_Si_bridges": 44, "oxygens_on_one_Si": 8, "O_O_bonds": 0}, "structure_from_the_learned_potentials": {"cell_angstrom": [10.5, 10.5, 29.0], "elements": "O O O O O Si Si O Si Si Si O Si Si O O O Si O Si Si O O Si Si Si O O O O O Si O O O O O O O O Si O O O Si O O O O O O O O Si O O O Si Si O Si Si Si O Si O Si O O O O O Hf O O O Hf O Hf O O O O O O O Hf O O O Hf Hf O O O O Hf O O O O O O Hf Hf O Hf O Hf O O Hf O O Hf Hf O O Hf O Hf O Hf O Hf O Hf O O Hf O Hf O O Hf O O O O O O O Hf Hf Te O O O Te O O Te O Te O O Sc Sc O O O O O Sc O Sc", "tags": "1010110000001111001011010011000100110011101000010101110010110100101101102112222212121122122122212121111111122221112221122112111222121212212112111111111111111111111111", "positions_angstrom": [[9.763, 8.704, 12.321], [6.463, 9.793, 5.116], [10.237, 2.88, 14.872], [7.145, 3.904, 5.497], [6.45, 5.657, 13.951], [9.325, 0.79, 8.899], [5.062, 9.721, 5.954], [4.737, 3.018, 6.04], [2.286, 0.317, 6.033], [1.471, 7.931, 7.302], [6.609, 5.971, 8.389], [3.157, 4.156, 7.77], [9.8, 7.236, 11.628], [9.766, 4.403, 12.015], [1.287, 7.958, 8.897], [0.819, 6.951, 11.211], [5.326, 6.929, 8.014], [5.747, 4.28, 6.231], [8.798, 7.504, 10.373], [3.699, 2.698, 7.229], [10.278, 10.08, 11.558], [7.002, 6.089, 20.025], [3.79, 0.089, 5.397], [4.401, 1.038, 12.694], [8.681, 3.822, 6.064], [6.807, 9.943, 8.383], [9.841, 10.164, 9.969], [3.092, 8.158, 10.698], [4.597, 8.189, 5.844], [6.177, 4.528, 7.782], [0.676, 4.201, 8.408], [3.723, 1.799, 9.879], [8.748, 3.639, 7.684], [8.982, 10.395, 5.177], [0.262, 8.252, 16.262], [6.678, 6.17, 9.978], [1.889, 9.407, 6.745], [8.011, 6.479, 7.668], [9.805, 2.165, 9.569], [7.671, 0.731, 8.872], [2.179, 4.262, 9.042], [4.516, 2.015, 8.448], [5.751, 0.85, 13.576], [9.978, 0.842, 7.393], [9.97, 1.032, 5.777], [5.452, 10.163, 7.493], [8.366, 7.775, 5.354], [2.557, 2.96, 9.958], [2.732, 6.909, 7.05], [1.384, 10.046, 11.632], [0.962, 0.732, 5.169], [6.655, 7.761, 11.997], [3.106, 0.282, 9.833], [1.956, 7.144, 10.114], [9.45, 2.54, 5.417], [2.49, 1.681, 6.907], [6.799, 7.596, 16.359], [7.912, 9.303, 5.695], [2.864, 9.738, 11.064], [6.624, 8.926, 9.649], [9.066, 6.73, 6.408], [7.204, 7.646, 10.466], [4.341, 6.862, 6.705], [4.889, 5.607, 5.8], [8.727, 2.969, 14.316], [9.337, 5.275, 5.727], [9.749, 3.671, 8.999], [4.577, 1.892, 11.278], [0.046, 7.358, 6.738], [2.518, 5.668, 9.781], [9.438, 4.489, 10.376], [7.828, 9.237, 7.328], [9.548, 9.511, 22.344], [6.445, 8.438, 19.103], [3.064, 0.152, 17.778], [0.161, 0.761, 22.065], [6.88, 7.76, 23.435], [5.728, 2.511, 23.874], [4.289, 2.509, 22.355], [2.92, 9.502, 23.817], [9.804, 4.438, 18.129], [0.476, 6.011, 23.88], [5.541, 9.954, 16.65], [5.729, 6.014, 23.874], [4.824, 7.875, 13.931], [3.992, 9.422, 20.217], [6.88, 4.262, 23.44], [2.919, 6.006, 23.828], [5.329, 2.05, 16.73], [0.162, 4.259, 22.068], [9.546, 2.511, 22.347], [2.875, 7.718, 19.773], [2.883, 0.759, 21.869], [5.409, 4.259, 22.059], [2.92, 2.501, 23.833], [9.037, 7.389, 18.051], [9.547, 6.011, 22.343], [1.503, 9.246, 19.124], [0.477, 2.508, 23.884], [8.643, 3.484, 12.783], [3.716, 3.933, 17.892], [1.167, 4.724, 16.407], [8.75, 1.987, 17.31], [8.845, 0.873, 19.076], [2.027, 8.666, 16.964], [7.761, 3.738, 15.326], [5.685, 6.553, 18.614], [5.41, 7.757, 22.049], [4.291, 6.007, 22.354], [2.886, 7.747, 21.869], [8.167, 2.515, 23.812], [4.788, 8.129, 15.906], [9.018, 2.613, 20.112], [6.81, 0.813, 18.739], [1.628, 7.756, 23.454], [1.627, 4.256, 23.46], [8.136, 4.261, 21.855], [8.514, 9.975, 17.34], [0.004, 6.107, 17.311], [8.136, 0.765, 21.855], [6.877, 0.762, 23.438], [3.214, 4.394, 14.494], [3.14, 5.118, 16.252], [8.168, 9.512, 23.805], [8.39, 4.543, 19.596], [1.952, 2.113, 15.98], [8.283, 7.823, 19.808], [2.884, 4.249, 21.876], [0.478, 9.509, 23.882], [4.293, 9.507, 22.346], [5.056, 5.981, 16.583], [1.629, 0.757, 23.456], [3.176, 9.554, 15.554], [0.164, 7.762, 22.06], [7.163, 5.511, 15.91], [5.729, 9.511, 23.868], [8.168, 6.015, 23.807], [9.224, 9.596, 20.146], [8.138, 7.759, 21.853], [9.028, 6.265, 15.803], [4.232, 6.244, 19.989], [5.407, 0.761, 22.053], [8.698, 8.397, 16.204], [5.192, 10.077, 18.66], [5.226, 2.936, 18.417], [4.358, 1.597, 19.45], [7.034, 4.962, 17.892], [2.867, 7.106, 15.951], [7.652, 0.107, 13.131], [8.036, 1.458, 14.454], [0.726, 3.92, 12.457], [5.35, 6.535, 12.774], [9.55, 0.69, 12.475], [2.02, 0.601, 19.352], [9.375, 5.952, 12.492], [4.087, 8.133, 18.02], [0.154, 2.807, 16.892], [1.754, 3.114, 14.052], [1.644, 6.888, 18.334], [7.87, 9.487, 14.634], [0.446, 1.191, 18.398], [3.953, 10.05, 12.199], [3.284, 1.648, 13.702], [7.272, 0.876, 16.503], [9.504, 6.074, 20.252], [3.55, 1.033, 15.784]]}, "structure_after_r2SCAN": {"cell_angstrom": [10.5, 10.5, 29.0], "elements": "O O O O O Si Si O Si Si Si O Si Si O O O Si O Si Si O O Si Si Si O O O O O Si O O O O O O O O Si O O O Si O O O O O O O O Si O O O Si Si O Si Si Si O Si O Si O O O O O Hf O O O Hf O Hf O O O O O O O Hf O O O Hf Hf O O O O Hf O O O O O O Hf Hf O Hf O Hf O O Hf O O Hf Hf O O Hf O Hf O Hf O Hf O Hf O O Hf O Hf O O Hf O O O O O O O Hf Hf Te O O O Te O O Te O Te O O Sc Sc O O O O O Sc O Sc", "tags": "1010110000001111001011010011000100110011101000010101110010110100101101102112222212121122122122212121111111122221112221122112111222121212212112111111111111111111111111", "positions_angstrom": [[9.789, 8.781, 12.329], [6.463, 9.793, 5.116], [10.018, 3.426, 14.787], [7.145, 3.904, 5.497], [6.148, 5.867, 13.879], [9.313, 0.823, 8.899], [5.062, 9.721, 5.954], [4.737, 3.018, 6.04], [2.286, 0.317, 6.033], [1.471, 7.931, 7.302], [6.609, 5.971, 8.389], [3.157, 4.156, 7.77], [9.731, 7.344, 11.613], [9.576, 4.538, 11.9], [1.324, 8.025, 8.895], [0.716, 6.958, 11.15], [5.326, 6.929, 8.014], [5.747, 4.28, 6.231], [8.708, 7.639, 10.388], [3.699, 2.698, 7.229], [10.202, 10.176, 11.575], [6.912, 6.792, 19.778], [3.79, 0.089, 5.397], [4.271, 1.352, 12.703], [8.681, 3.822, 6.064], [6.807, 9.943, 8.383], [9.813, 10.202, 9.969], [2.977, 8.275, 10.844], [4.597, 8.189, 5.844], [6.177, 4.528, 7.782], [0.676, 4.201, 8.408], [3.711, 1.857, 9.873], [8.748, 3.639, 7.684], [8.982, 10.395, 5.177], [-0.009, 8.854, 15.955], [6.663, 6.186, 9.974], [1.889, 9.407, 6.745], [8.011, 6.479, 7.668], [9.788, 2.202, 9.572], [7.662, 0.749, 8.846], [2.177, 4.318, 9.042], [4.516, 2.015, 8.448], [5.582, 1.224, 13.646], [9.978, 0.842, 7.393], [9.97, 1.032, 5.777], [5.452, 10.163, 7.493], [8.366, 7.775, 5.354], [2.548, 3.018, 9.957], [2.732, 6.909, 7.05], [1.303, 10.245, 11.664], [0.962, 0.732, 5.169], [6.483, 7.837, 11.953], [3.092, 0.344, 9.869], [1.922, 7.219, 10.15], [9.45, 2.54, 5.417], [2.49, 1.681, 6.907], [6.47, 8.063, 16.329], [7.912, 9.303, 5.695], [2.783, 9.886, 11.154], [6.55, 8.95, 9.629], [9.066, 6.73, 6.408], [7.11, 7.682, 10.474], [4.341, 6.862, 6.705], [4.889, 5.607, 5.8], [8.523, 3.287, 14.247], [9.337, 5.275, 5.727], [9.732, 3.7, 8.985], [4.596, 2.031, 11.23], [0.046, 7.358, 6.738], [2.505, 5.747, 9.768], [9.279, 4.582, 10.266], [7.828, 9.237, 7.328], [9.468, 10.212, 22.087], [6.346, 9.156, 18.867], [3.134, 1.035, 17.734], [0.08, 1.462, 21.808], [6.799, 8.462, 23.178], [5.648, 3.212, 23.618], [4.208, 3.21, 22.098], [2.84, 10.204, 23.56], [9.826, 5.074, 17.987], [0.395, 6.713, 23.624], [5.39, 10.748, 16.442], [5.648, 6.716, 23.618], [4.716, 8.216, 13.875], [3.883, 10.124, 19.961], [6.8, 4.963, 23.184], [2.838, 6.707, 23.572], [5.014, 2.903, 16.837], [0.081, 4.961, 21.811], [9.465, 3.213, 22.09], [2.789, 8.401, 19.49], [2.802, 1.461, 21.613], [5.328, 4.96, 21.802], [2.839, 3.203, 23.576], [8.854, 8.036, 17.797], [9.466, 6.713, 22.086], [1.44, 9.939, 18.78], [0.396, 3.21, 23.627], [8.422, 3.65, 12.664], [2.842, 4.459, 17.666], [0.904, 5.452, 15.968], [8.68, 2.707, 17.254], [8.713, 1.567, 18.971], [1.731, 9.276, 16.684], [7.43, 3.949, 15.244], [5.632, 7.212, 18.349], [5.329, 8.459, 21.792], [4.211, 6.708, 22.097], [2.805, 8.448, 21.612], [8.087, 3.216, 23.556], [4.59, 8.937, 15.73], [9.002, 3.295, 19.933], [6.695, 1.558, 18.633], [1.548, 8.458, 23.197], [1.546, 4.957, 23.203], [8.056, 4.962, 21.599], [8.233, 10.694, 16.97], [-0.204, 6.73, 17.042], [8.055, 1.466, 21.598], [6.796, 1.463, 23.181], [3.08, 5.024, 14.249], [2.893, 5.801, 15.994], [8.087, 10.213, 23.548], [8.334, 5.208, 19.403], [1.808, 2.742, 15.778], [8.174, 8.513, 19.574], [2.803, 4.95, 21.619], [0.397, 10.21, 23.625], [4.212, 10.209, 22.09], [4.847, 6.185, 16.611], [1.548, 1.458, 23.199], [2.988, 10.28, 15.439], [0.084, 8.463, 21.803], [6.946, 5.888, 15.791], [5.648, 10.212, 23.611], [8.088, 6.716, 23.55], [9.166, 10.263, 19.887], [8.058, 8.46, 21.596], [8.712, 6.743, 15.63], [4.119, 6.929, 19.705], [5.326, 1.462, 21.796], [8.38, 9.027, 16.038], [5.139, 10.794, 18.469], [4.541, 4.017, 18.345], [4.137, 2.73, 19.64], [7.05, 5.462, 17.755], [2.755, 7.806, 15.709], [7.464, 0.512, 13.005], [7.994, 1.71, 14.413], [0.554, 4.067, 12.264], [5.051, 6.795, 12.756], [9.417, 0.784, 12.436], [1.902, 1.286, 19.189], [9.229, 6.063, 12.433], [4.0, 8.801, 17.762], [0.092, 3.474, 16.771], [1.637, 3.621, 13.91], [1.495, 7.577, 18.007], [7.611, 9.618, 14.21], [0.357, 1.838, 18.198], [3.81, 10.327, 12.312], [3.176, 2.149, 13.581], [7.061, 1.922, 16.47], [9.416, 6.79, 19.997], [3.488, 1.736, 15.729]]}, "run_times": ["melt and quench of 2 cells with the learned potential PET-MAD, 64 runs (166 atoms): 2,055 to 4,814 s each on 4 vCPUs (AMD EPYC, Intel Xeon).", "r²SCAN relaxation, 128 runs (166 atoms): 116 to 928 s each on 16 vCPUs (AMD EPYC, Intel Xeon).", "HSE06 single point, 4 runs (166 atoms): 445 to 542 s each on 16 vCPUs (AMD EPYC)."]}